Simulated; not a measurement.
{"formula": "K2CuAs", "space_group": "Cmcm", "property": "effective masses", "method": {"name": "r²SCAN+rVV10 without spin–orbit coupling or phonons, as the bare bands' conductivity masses, averaged over each edge's carriers at 300 K", "program": "The DFT code and BoltzTraP2 26.3.1", "known_error": "In our tests against HSE06 with spin–orbit coupling, r²SCAN's mean masses were 8% off for the electrons of 12 semiconductors and 13% off for the holes of nine, which were mostly too light."}, "notes": ["A carrier's mass is the harmonic mean over directions.", "The distance to the next band is the least at one k-point, among the states within 0.1 eV of the edge.", "Coordinates of k are in the reciprocal axes of the conventional cell.", "The remaining notes are on the crystal's structure and ground state.", "The gap in r²SCAN+rVV10 is typically 20 to 30% too narrow, by our tests."], "values": {"electron_mass_mₑ": 0.42, "electron_masses_by_direction_mₑ": {"along c": 0.21, "along a": 0.76, "along b": 0.86}, "electron_density_of_states_mass_mₑ": 0.5, "effective_density_of_conduction_states_at_300_K_per_cm3": 8.9e+18, "conduction_bottom_at": "Γ", "distance_to_the_next_conduction_band_eV": 0.22, "hole_mass_mₑ": 2.8, "hole_masses_by_direction_mₑ": {"along c": 2.3, "along b": 2.6, "along a": 3.9}, "hole_density_of_states_mass_mₑ": 2.5, "effective_density_of_valence_states_at_300_K_per_cm3": 1e+20, "valence_top_at": "zone-boundary point k = (1, 0, 0)", "distance_to_the_next_valence_band_eV": 0.26}, "structure": {"cell": {"a": 9.944, "b": 7.527, "c": 5.786}, "sites": [["K", "8g", 0.169, 0.3544, 0.25], ["Cu", "4a", 0, 0, 0], ["As", "4c", 0, 0.7589, 0.25]], "relaxed_in": "r²SCAN+rVV10", "starting_structure": "a calculated one from the Materials Project"}, "ground_state": {"method": "r²SCAN+rVV10", "program": "dft", "energy_above_hull_meV_per_atom": 0, "magnetic_order": "none"}, "run_times": {"this_property": ["r²SCAN+rVV10 single point with band energies (8 atoms, 48 k-points, bands at 48 k-points): 11 s on 4 vCPUs (AMD EPYC).", "r²SCAN+rVV10 single point with band energies, 5 runs (8 atoms, 48 k-points): from 6 s (bands at 216 k-points) to 12 s (bands at 252 k-points) on 16 vCPUs (AMD EPYC), summing to 48 s.", "BoltzTraP2, band interpolation and Boltzmann transport (8 atoms, 6 bands, 764 irreducible k-points): 31 s on 4 vCPUs (AMD EPYC).", "Together these used 16 vCPU-minutes."]}}